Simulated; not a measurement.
{"formula": "PbCu2O2", "space_group": "C2/c", "property": "relaxed structure and ground state", "method": {"name": "r²SCAN", "program": "VASP 6.6.1", "in_general": "The crystal is relaxed with density functional theory in VASP, a plane-wave PAW code, using r²SCAN, a meta-GGA functional, with spin. DFT starts from a learned potential's guess (PET-MAD or PET-OMat) where that lies near the starting structure, and from the starting structure too where the guess goes far. A few collinear magnetic orders are tried wherever a moment survives, and the relaxation keeps the starting symmetry unless such an order lowers it. All this is at 0 K, for perfectly ordered crystals, without zero-point energy, spin–orbit coupling, a Hubbard U or long-range dispersion forces. VASP gives the energies, forces and stresses, and our own optimiser moves the atoms and the cell, with the stress corrected for the finite cutoff.", "caveats": ["r²SCAN binds monovalent Cu in oxides too weakly against divalent Cu and the metal, by about 0.1 eV for each Cu atom in our test against measurement. So it makes Cu₂O unstable against CuO and Cu, though the real one is stable.", "Spin–orbit coupling, which is left out, may narrow or close this gap. In our tests on 186 insulators with lead, pooled over methods from PBE and r²SCAN to hybrids and G₀W₀, it took 0.3 eV off the gap in the median, and up to 1.4."]}, "notes": ["r²SCAN binds monovalent Cu in oxides too weakly against divalent Cu and the metal, by about 0.1 eV for each Cu atom in our test against measurement. So it makes Cu₂O unstable against CuO and Cu, though the real one is stable."], "structure": {"cell": {"a": 8.13, "b": 8.335, "c": 6.022, "beta": 132.56}, "sites": [["Pb", "4e", 0, 0.3775, 0.25], ["Cu", "4a", 0, 0, 0], ["Cu", "4c", 0.25, 0.25, 0], ["O", "8f", 0.1715, 0.1804, 0.2079]], "relaxed_in": "r²SCAN", "starting_structure": "a measured one from the Crystallography Open Database", "before_relaxation": {"space_group": "C2/c", "cell": {"a": 8.222, "b": 8.289, "c": 6.015, "beta": 132.62}, "sites": [["Pb", "4e", 0, 0.3725, 0.25], ["Cu", "4a", 0, 0, 0], ["Cu", "4c", 0.25, 0.25, 0], ["O", "8f", 0.1708, 0.1833, 0.2101]]}}, "values": {"volume_Å3_per_atom": 15.03, "density_g_per_cm3": 8.09, "formation_energy_eV_per_atom": -0.793, "cohesive_energy_eV_per_atom": 4.03, "band_gap_eV": 0.85, "least_direct_gap_eV": 0.98, "magnetic_order": "none"}, "measured": ["Measured at an unlisted temperature: a = 8.222 Å, b = 8.289 Å, c = 6.015 Å and β = 132.62° (Szillat and Teske, Zeitschrift für anorganische und allgemeine Chemie 620, 1307, 1994; COD 1535315). The relaxed volume is 0.4% smaller. In the measured cell, the relaxed fractional coordinates put every atom within 0.05 Å of its measured place."], "notes_on_the_results": {"notes": ["Relaxed PbCu₂O₂: space group C2/c, 10 atoms in the primitive cell, 15.03 Å³ per atom, 8.09 g/cm³", "Neighbours: Pb has 4 O (2 at 2.28 and 2 at 2.50 Å) [PbO₄, all to one side, with angles of 79, 85, 88 and 158°]. Cu1 has 2 O at 1.85 Å (180° apart) and 2 Cu at 2.91 Å. Cu2 has 2 O at 1.84 Å (180° apart) and 2 Cu at 2.91 Å. O has 2 Cu at 1.84 and 1.85 Å (104° apart) and 2 Pb at 2.28 and 2.50 Å. The shortest Pb–Cu distance is 3.40 Å and Pb–Pb 3.64 Å.", "Formation energy: −0.793 eV per atom, from fcc Pb (space group Fm-3m), fcc Cu (space group Fm-3m) and O₂ molecules.", "Magnetism: no moments survive from a start with parallel spins.", "Band gap (r²SCAN): 0.85 eV, indirect, from the zone-boundary point k = (0.5, 0.5, −0.5) to the zone-boundary point k = (0, 1, 0). The least direct gap is 0.98 eV, at the zone-boundary point k = (0, 1, 0). Spin–orbit coupling, which is left out, may narrow or close this gap. In our tests on 186 insulators with lead, pooled over methods from PBE and r²SCAN to hybrids and G₀W₀, it took 0.3 eV off the gap in the median, and up to 1.4. Here k is in the reciprocal axes of the conventional cell."]}, "run_times": {"this_calculation": ["VASP, r²SCAN single point, 2 runs (10 atoms): 3.6 min (32 k-points, spin-polarised, light settings) and 5.2 min (5×5×5 k-mesh) on 4 vCPUs (AMD EPYC).", "VASP, r²SCAN single point (10 atoms, 128 k-points): 2.2 min on 16 vCPUs (AMD EPYC).", "The learned potential PET-OMat, finite-difference Hessian to precondition DFT's relaxation (10 atoms): 9 s on 4 vCPUs (AMD EPYC).", "VASP, r²SCAN relaxation (10 atoms, 4×4×4 k-mesh, 4 steps): 7.8 min on 16 vCPUs (AMD EPYC).", "VASP, r²SCAN single point with band energies (10 atoms, 60 k-points, bands at 195 k-points): 4.2 min on 16 vCPUs (Intel Xeon).", "Together these used 4.4 vCPU-hours."]}}